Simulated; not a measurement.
{"formula": "Sr9Cu2Zn4O14", "space_group": "C2/m", "property": "point defect", "of": {"defect": "N on O's site", "site": ["O", "4i", 0.0811, 0, 0.5906]}, "method": {"name": "r²SCAN supercell at one k-point, searched from several starting structures in PBEsol, corrected for its size, and set against HSE06's band edges", "program": "VASP 6.6.1, with our DFT code for the band edges and the permittivity, our DFT code for the search for higher spins, and pydefect 0.10.1 for the correction", "known_error": "Twenty-four acceptors' levels were 0.26 eV from measured ones on average, and mostly too deep; formation energies were 0.5 eV off for Schottky and Frenkel pairs, nearly all in halides, and a like calculation of neutral oxygen vacancies was 0.8 eV off."}, "notes": ["N₂ and O₂ are taken as no richer than at 1000 K and 1 bar, and all else is at 0 K.", "The remaining notes are on the crystal's structure and ground state.", "r²SCAN binds monovalent Cu in oxides too weakly against divalent Cu and the metal, by about 0.1 eV for each Cu atom in our test against measurement. So it makes Cu₂O unstable against CuO and Cu, though the real one is stable.", "r²SCAN puts Cu's and Ag's filled d levels too high, so such a compound's gap is typically 0.8 to 1.5 eV too narrow, and can close."], "caution": "Some of these results are doubtful; see the notes after them.", "values": {"host_band_gap_eV": 3.63, "stable_charges": null, "transition_levels": [{"charges": "+3/+2", "above_valence_band_eV": null, "below_conduction_band_eV": null}, {"charges": "+2/+1", "above_valence_band_eV": null, "below_conduction_band_eV": null}, {"charges": "+1/0", "above_valence_band_eV": null, "below_conduction_band_eV": null}, {"charges": "0/-1", "above_valence_band_eV": 2.06, "below_conduction_band_eV": 1.57}], "formation_energy_with_fermi_level_at_valence_band_top_eV": {"+3": null, "+2": null, "+1": null, "0": 3.56, "-1": 5.62}, "formation_energy_with_fermi_level_in_mid_gap_eV": 3.56, "growth_for_these_energies": {"favours_the_defect": "most", "chemical_potentials_from_elements_at_0_K_eV": {"N": -1.03, "O": -2.0}, "in_equilibrium_with": ["elemental Cu", "N₂ gas at 1000 K and 1 bar", "solid SrO from the Materials Project", "solid Sr₂CuO₃ from the Materials Project"]}, "unpaired_electrons": {"+3": null, "+2": null, "+1": 0, "0": 1, "-1": 0}, "capture_of_a_carrier": {"charge_before": -1, "captures": "hole", "zero_phonon_line_eV": 2.06, "relaxation_energy_eV": 0.72, "mean_phonon_energy_meV": 45, "huang_rhys_factor": 16.0, "classical_barrier_to_nonradiative_capture_eV": 0.62, "emission_peak_if_radiative_eV": 1.34, "emission_width_at_300_K_eV": 0.51}}, "structure": {"cell": {"a": 22.109, "b": 3.614, "c": 11.298, "beta": 98.62}, "sites": [["Sr", "2a", 0, 0, 0], ["Sr", "4i", 0.0096, 0, 0.3087], ["Sr", "4i", 0.1866, 0, 0.3977], ["Sr", "4i", 0.1862, 0, 0.7251], ["Sr", "4i", 0.1934, 0, 0.0703], ["Cu", "4i", 0.3933, 0, 0.1238], ["Zn", "4i", 0.3899, 0, 0.7972], ["Zn", "4i", 0.3975, 0, 0.4616], ["O", "4i", 0.0811, 0, 0.5906], ["O", "4i", 0.0936, 0, 0.1437], ["O", "4i", 0.2974, 0, 0.7689], ["O", "4i", 0.3033, 0, 0.4297], ["O", "4i", 0.3095, 0, 0.0986], ["O", "4i", 0.4114, 0, 0.6355], ["O", "4i", 0.4748, 0, 0.1497]], "relaxed_in": "r²SCAN", "starting_structure": "a measured one from the Crystallography Open Database"}, "ground_state": {"method": "r²SCAN", "program": "our DFT code", "energy_above_hull_meV_per_atom": 2, "magnetic_order": "none"}, "notes_on_the_results": {"notes": ["Charges from +3 to −1 were calculated, in a supercell of 87 atoms whose images lie 10.8 Å apart. There, at one mean-value k-point, away from Γ, VASP relaxed 19 defect structures with PBEsol, and then, with r²SCAN, the best at each charge that the defect held. A relaxation stops, often at its first step in the second functional, once it is predicted to gain under 4 meV more in the first or 8 meV in the second, and that gain is counted. One that runs out of steps may have up to 50 meV left. The size correction (after Kumagai and Oba) uses a static permittivity of 12.0 to 13.2 by axis. Of three sites it is on the one that is lowest at a charge of −1, by 0.01 and 0.18 eV in PBEsol. Its other charges were started only there, and on another site its levels may differ. Of the seven sites that O has, only three were calculated.", "Aligned by the mean electrostatic potential, HSE06's valence-band top lies 1.03 eV below r²SCAN's, and its conduction-band bottom 0.26 eV above r²SCAN's, whose gap is 2.34 eV with the supercell's settings. Unless it is said below, a deep level stays put while those edges move, so its depth changes by that edge's shift.", "At a charge of −1, it has 2 Zn at 1.92 Å and 2 Sr at 2.43 to 2.62 Å, where O had 2 Zn at 1.98 Å and 2 Sr at 2.45 to 2.58 Å. At a charge of 0, with one unpaired electron and 76% of the atoms' spin on one N, it has 2 Zn at 1.96 Å and 2 Sr at 2.55 to 2.77 Å, where O had 2 Zn at 1.98 Å and 2 Sr at 2.45 to 2.58 Å. At a charge of +2, with one unpaired electron and 65% of the atoms' spin on one N, it has 1 O at 1.41 Å, 1 Zn at 2.02 Å and 1 Sr at 2.68 Å, where O had 2 Zn at 1.98 Å and 2 Sr at 2.45 to 2.58 Å (of which 1 Sr is now 2.90 Å away and 1 Zn is now 2.26 Å away), and lies 0.6 Å off the site, and one O atom has moved 1.2 Å towards the defect's site. At a charge of +3, it has 1 O at 1.39 Å, 1 Zn at 2.01 Å and 1 Sr at 2.67 Å, where O had 2 Zn at 1.98 Å and 2 Sr at 2.45 to 2.58 Å (of which 1 Sr is now 2.92 Å away and 1 Zn is now 2.25 Å away), and lies 0.6 Å off the site, and one O atom has moved 1.2 Å towards the defect's site.", "These energies put the crystal 2 meV per atom above its competing phases of other formulas, which is within the functional's error, so it is taken as level with them, which narrows the chemical potentials' range or fixes them.", "Where a closed shell's last filled and first empty orbitals lay close in energy and were at least partly localised, our DFT code relaxed it in r²SCAN both without spin and as a triplet. For the charge of +3, where they lay 0.03 eV apart, the triplet puts a hole into the valence band, and so isn't counted as a state of the defect; its total energy is 0.52 eV lower than the closed shell's. With the true, wider gap the defect might hold such a triplet, so the spin at +3 is unsure in r²SCAN. No state with opposed spins and no net moment was sought.", "For the charge of +3 the higher spin is passed over only for how its spread carriers are counted. With the true, wider gap the defect might hold them otherwise than in r²SCAN, and that spin might then be the lower. So the energy at a charge of +3 turns on that, and isn't settled. That leaves the list of stable charges and the levels (+3/+2) and (+2/0) unsettled.", "At a charge of −1 the defect can capture a hole from the valence-band top, which frees 2.06 eV. The atoms then move, by 2.5 amu^½ Å in mass-weighted distance, and give 0.72 eV to phonons, so the emission peaks at 1.34 eV. Of that relaxation, 0.30 eV is the correction for the cell's size, mostly for the ions' polarisation beyond it. The motion and its forces are only those within the cell. By the forces that set off that motion, the phonons' mean energy is 45 meV, and so the Huang–Rhys factor is 16. That makes the band 0.42 eV wide at half its height in the cold, and 0.51 eV at 300 K. The two states' parabolas cross 0.62 eV up, which is the classical barrier to capture without light. Any error in HSE06's gap passes into these energies. Stiff modes rule the phonons' mean energy, so the Huang–Rhys factor is a lower bound. The hole is taken from its band's edge, though by this method it first traps itself in this crystal, by 0.60 eV, which would lower the zero-phonon line by as much. In our tests in GaN, this method's emission peaks were 0.15 to 0.9 eV too low.", "This method gives each carrier all of its band edge's move from r²SCAN to HSE06, or none of it, though a carrier may really take a part. Carriers that several atoms near the defect share are given none, which may leave the calculated state too low at a charge of +3, +2 and 0. So the energy at a charge of +3 turns on that, and isn't settled. That leaves the list of stable charges and the level (+3/+2) unsettled.", "The closed shell at a charge of +1 came out unstable beside a stable open one, from whose structure it wasn't started. So a lower form or spin of it may have been missed, and its energy and levels aren't settled.", "By this method, the last hole at a charge of +3 is bound hardly more deeply, if at all, than one that traps itself in the perfect crystal, which gains 0.60 eV with its self-interaction avoided. So it may belong or pass to the host, and that charge may not be stable. Its structure at a charge of +1 isn't described here, and may differ by bonds that are broken or made. Only the nearest neighbours are listed, so longer bonds may be left out. HSE06 often makes so wide a gap too narrow, by a few tenths of an eV or, in the widest, by over 2 eV, so levels may lie further from one edge or both than is given, and one just inside the true gap may be missed. The edges' error also passes into the formation energies of charged states, and of those with a shallow or localised carrier.", "With two or more holes, this defect may have a lower structure than the search found, since the atoms around it can then bond or move in more ways than were tried. So the values that this is likeliest to change aren't given, and the others are for the structures that were found."]}, "run_times": {"this_property": ["Our DFT code, r²SCAN single point (29 atoms, 40 k-points): 28 s on 4 vCPUs (AMD EPYC).", "Our DFT code, HSE06 single point with band energies (29 atoms, 40 k-points, bands at 2 k-points): 4.3 min on 32 vCPUs (AMD EPYC).", "Our DFT code, r²SCAN single point with band energies (29 atoms, 60 k-points, bands at 4 k-points): 11 s on 16 vCPUs (AMD EPYC).", "Our DFT code, r²SCAN DFPT Γ-point phonons, permittivity and Born charges with their ground state (29 atoms, 40 k-points, further k-points of its own for the field's response): 3.1 min on 16 vCPUs (AMD EPYC).", "pydefect, finite-size charge corrections, 22 runs: 2 to 4 s each on 4 vCPUs (AMD EPYC), summing to 61 s.", "Our DFT code, r²SCAN relaxation of a supercell's atoms, to compare its spins, 2 runs (87 atoms, 1 k-point): 64 s (2 steps) and 9.7 min (spin-polarised, 3 steps) on 4 vCPUs.", "Its runs, timed or not, include those on the perfect crystal, and any on an element, but not those behind its hull of competing phases."]}}